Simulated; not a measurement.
{"formula": "RbPd2F5", "space_group": "Imma", "property": "lattice thermal conductivity", "of": {"temperature_K": 600}, "method": {"name": "the phonons' Boltzmann equation with three-phonon, four-phonon and isotope scattering but none by spins, and wave-like tunnelling between branches, on forces from r²SCAN", "program": "The DFT code, phono3py 4.13 and FourPhonon 1.3, with our own scripts for the force constants", "known_error": "In our tests near 300 K, some in PBEsol, crystals that were too anharmonic for this method or had imaginary modes came out at 0.3 to 4 times the measured value."}, "notes": ["The crystal is taken as perfectly ordered, and any mixing of its elements on one kind of site, as in a solid solution, would usually lower the conductivity, and greatly if their masses differ widely.", "The forces are those of the antiferromagnetic state that was calculated, at 0 K. Heat that the spins carry is left out, and so is their scattering of phonons. That scattering would lower the lattice's part, above all where the spins are disordered. In our test at 300 K, MnF₂, MnO and MnTe, and NiO and Fe₂O₃ with a U, came out at 0.7 to 1.4 times their measured conductivities, but Cr₂O₃ at 3.4 times.", "An element's sites are numbered in the order in which the structure lists them.", "Wavevectors q are in the reciprocal axes of the conventional cell.", "The remaining notes are on the crystal's structure and ground state.", "r²SCAN can choose the wrong magnetic order, or give one to a crystal that really has none."], "caution": "Some of these results are doubtful; see the notes after them.", "structure": {"cell": {"a": 6.306, "b": 7.747, "c": 10.636}, "sites": [["Rb", "4e", 0, 0.25, 0.6007], ["Pd", "4a", 0, 0, 0], ["Pd", "4c", 0.25, 0.25, 0.25], ["F", "4e", 0, 0.25, 0.9098], ["F", "16j", 0.2341, 0.0705, 0.381]], "relaxed_in": "r²SCAN", "starting_structure": "a calculated one from the Materials Project"}, "values": {"conductivity_W_per_m_K": null}, "ground_state": {"method": "r²SCAN", "program": "dft", "energy_above_hull_meV_per_atom": 4, "magnetic_order": "antiferromagnetic"}, "notes_on_the_results": {"notes": ["The conductivity isn't settled, since in displacements as large as thermal motion's at 600 K the cubic forces are 32.7% of the harmonic ones, and we trust force constants of the lattice at rest only up to 30%. The fitted force constants give no imaginary phonon.", "Its phonons' widths are on average 20.3% of their frequencies, counting none as over 100%, where we trust this perturbation theory only up to 8%. Without four-phonon scattering, whose calculated rates are unsure once they are so high, the mean width would be 8.0%. The solution itself came to 0.69 W/(m K), as a mean over directions. That and the figures below may be far off, and count as no values. In our tests, crystals that were too anharmonic mostly came out at 0.4 to 0.9 times their measured conductivities, but CuI at 4 times. The force constants were fitted to the forces in 86 randomly displaced supercells, with Born charges found by perturbation theory with PBEsol+U, on the crystal as relaxed in that, with a U of 3.5 eV on Pd.", "By direction, the solution came to 0.41 W/(m K) along a, 0.88 along b and 0.78 along c.", "The heat capacity is 2.46 MJ/(m³ K). In displacements as large as classical thermal motion's, the cubic forces are 33% of the harmonic ones. The strongest bonds set that figure, which says little of a loosely held atom. Over all the modes, most of which carry little heat, the phonons' widths are on average 20.3% of their frequencies, and would be 8.0% without four-phonon scattering. Four-phonon collisions make 39% of the scattering of those that carry the heat.", "Half of the heat is carried by phonons below 55 cm⁻¹, and nine tenths below 332, in a spectrum that reaches 562 and whose widest gap runs from 405 to 434. Half is carried by free paths of over 0.71 nm, in modes that hold 2.7% of the heat capacity. Half is carried by phonons that are faster than 1.7 km/s, and half by those that live longer than 0.51 ps. These medians follow whichever modes still carry the heat, so more scattering can raise them. Those figures are of the mean over directions. In the worst one, half of the heat is carried by modes that hold 0.47% of the heat capacity, and the carriers' velocities have a median component that way of 1.2 km/s, and their lifetimes a median of 1.4 ps. In the best, those are 3.2%, 1.4 km/s and 0.38 ps.", "By frequency, in steps of 50 cm⁻¹ from zero, the shares of the heat are 49, 12, 10, 4, 4, 7, 4, 2, 0 and 2%, with 4% above 500. By branch, counted from the lowest at each wavevector, the first 6 carry 18, 20, 11, 1, 1 and 2%, and the other 42 together 48%.", "These are the 8 modes with the largest shares of the heat on this mesh of 490 wavevectors, each with its number of equivalent wavevectors, its frequency, speed and lifetime, and their joint share: branch 2 at q = (0, 0, 1/5), ×2, 14 cm⁻¹, 2.2 km/s, 17 ps, 2.8%; branch 3 at q = (0, 0, 1/5), ×2, 21 cm⁻¹, 3.2 km/s, 7.2 ps, 2.5%; branch 1 at q = (1/7, 1/7, 0), ×4, 16 cm⁻¹, 2.0 km/s, 8.4 ps, 2.4%; branch 2 at q = (0, 1/7, 0), ×2, 14 cm⁻¹, 2.2 km/s, 12 ps, 2.0%; branch 2 at q = (1/7, 1/7, 1/5), ×8, 22 cm⁻¹, 1.9 km/s, 4.9 ps, 2.0%; branch 3 at q = (1/7, 0, 1/5), ×4, 29 cm⁻¹, 2.8 km/s, 3.2 ps, 1.7%; branch 2 at q = (1/7, 1/7, 0), ×4, 19 cm⁻¹, 1.9 km/s, 6.9 ps, 1.7%; branch 3 at q = (1/7, 0, 0), ×2, 24 cm⁻¹, 3.1 km/s, 3.8 ps, 1.7%. The modes nearest Γ also stand for the longer waves that the mesh misses, so their shares, and those of the lowest frequencies, depend on the mesh. The four-phonon rates are sampled at random, so the lifetime and share of a mode that is scattered mostly that way can be far off.", "It would be 45% higher without four-phonon scattering, the same with one isotope of each element, and 1% lower by relaxation times, which treat every collision as resisting the flow. Tunnelling between modes gives 54% of it, or 0.37 W/(m K), which is left out of the shares of the heat above. Our own correction for the longest sound waves, which phono3py's mesh samples poorly, gives 5% of the conductivity. In grains of 100 nm, whose walls scatter every phonon, it is 0.67 W/(m K), or 97% as much. That includes 0.37 W/(m K) of tunnelling, which was calculated again with the walls' scattering added to the modes' widths. Of the heat in those grains, tunnelling aside, half is carried below 66 cm⁻¹ and nine tenths below 343, and the lowest three branches carry 45%. With tunnelling, the conductivity within such a grain is 0.40 W/(m K) along a, 0.87 along b and 0.76 along c. Tunnelling isn't calculated again for the mean values without four-phonon scattering and with one isotope of each element, but is held at 0.37 W/(m K).", "By the fitted force constants, the lowest optical mode at Γ is 47 cm⁻¹, moving the atoms mostly along c, with 77% of its kinetic energy on Rb and 17% on Pd (11% on Pd1); and the lowest mode of the waves that double the cell, at the zone-boundary point q = (0, 0, 1), is 24 cm⁻¹, with 47% of its kinetic energy on F (41% on F2), 31% on Pd (31% on Pd1) and 22% on Rb. Under 40 cm⁻¹ the fit can be off by tens of cm⁻¹, and can hide a weak instability. A mode can be low because its atoms are heavy, so these shares needn't show which atom is held most loosely.", "At 600 K its phonons are strongly damped. Heat then also shifts their frequencies, which is left out, and can change the value by a third or more.", "A separate calculation of its harmonic spectrum, by frozen waves, found no imaginary mode at its own wavevectors.", "The remaining notes are on the crystal's structure and ground state.", "Without a U, the gap in r²SCAN of a compound with moments on an open d shell can be several times too narrow."]}, "run_times": {"this_property": ["Drawing of randomly displaced supercells: 3 s on 4 vCPUs (AMD EPYC).", "r²SCAN single point, 90 runs (spin-polarised): from 17 s (48 atoms, 9 k-points) to 70 s (80 atoms, 12 k-points) on 16 vCPUs (AMD EPYC), summing to 55 min.", "PBEsol+U single point, 4 runs (16 atoms, spin-polarised): from 8 s (3×3×3 k-mesh, light settings) to 15 s (45 k-points) on 4 vCPUs (AMD EPYC), summing to 45 s.", "PBEsol+U single point (16 atoms, 144 k-points, spin-polarised): 12 s on 16 vCPUs (AMD EPYC).", "PBEsol+U search for the lowest filling of the orbitals, 2 runs (16 atoms, 16 k-points, spin-polarised, light settings): 8 to 9 s each on 4 vCPUs (AMD EPYC).", "PBEsol+U relaxation (16 atoms, 45 k-points, spin-polarised, 5 steps): 13 s on 16 vCPUs (AMD EPYC).", "PBEsol+U single point with band energies, 2 runs (16 atoms, 144 k-points, spin-polarised): 18 s (bands at 82 k-points) and 23 s (bands at 92 k-points) on 16 vCPUs (AMD EPYC).", "PBEsol+U DFPT permittivity and Born charges with their ground state (16 atoms, 72 k-points, further k-points of its own for the field's response, spin-polarised): 50 s on 16 vCPUs (AMD EPYC).", "phono3py and FourPhonon, phonon Boltzmann transport with three-phonon scattering and randomly sampled four-phonon processes, after a fit of force constants to given forces (16 atoms, 490 three-phonon q-points): 6.5 min on 16 vCPUs (AMD EPYC).", "Together these used 17 vCPU-hours."]}}